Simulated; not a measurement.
{"series": "Bi on Cd's site in different crystals", "what_changes": "the host, in order of its band gap", "about": "These values are gathered from the members' own records, and the series may have further members that aren't given here. A pair of members is compared in the methods that have both. The methods disagree on it if two put it in opposite orders, each by more than any stated margin, and it's otherwise too close to tell if one is within that margin. Signs are counted likewise. A percentage is null where the mean size is within the margin. Agreement between methods doesn't show that they're right.", "quantities": [{"quantity": "the donor level, at which it stops being positive, in eV below the conduction-band bottom", "methods_and_checks": ["Each member is one guest atom in a supercell at one k-point, corrected for the cell's size, and usually by a larger cell in r²SCAN, which in narrow gaps has four. With VASP its structures were searched for in PBEsol and relaxed in r²SCAN, with rVV10 where that is named. The hybrids HSE06 and DD-RSH-CAM, in our DFT code, start mainly from those and from each other's, and r²SCAN's levels are set against HSE06's band edges, so the three aren't independent. Spin–orbit coupling is left out. Where an element has several sites, members may be on different ones. A value that isn't settled is left out, and the members' own records have further doubts. On 104 measured levels r²SCAN was 14% of the gap off on average, which passed our mark. It missed on 3d metals on a site and in Ge. On 105 measured levels HSE06 was 13% of the gap off on average, which passed our mark. It missed on 3d metals on a site, on interstitials and in Ge. On 98 measured levels DD-RSH-CAM was 16% of the gap off on average, which passed our mark. It missed on 3d metals on a site, on interstitials, in Ge, on single acceptors, on interstitial hydrogen and on 3d metals. The tests of the method as it's run here weren't blind: the calculation, and our rules for which values count, were refined after results on those cases had been seen, though nothing was fitted to them. In earlier blind tests against measurement, all three passed our mark on hydrogen and missed it on single donors, and r²SCAN passed it on 3d metals and missed it on single acceptors. A level in the gap is never negative, so the tally of signs says nothing here."], "members": [{"member": "CdSe (P6_3mc)", "note": "A hydrogen-like model gives it in each method.", "r²SCAN+rVV10": 0.02, "HSE06": 0.02, "DD-RSH-CAM": 0.02}, {"member": "CdTe (F-43m)", "note": "It rests on a trapped carrier's orbital in r²SCAN+rVV10.", "r²SCAN+rVV10": 0.22, "HSE06": 0.06, "DD-RSH-CAM": 0.28}, {"member": "CdS (F-43m)", "note": "A hydrogen-like model gives it in HSE06 and DD-RSH-CAM. It rests on a trapped carrier's orbital in r²SCAN.", "r²SCAN": 0.07, "HSE06": 0.03, "DD-RSH-CAM": 0.03}, {"member": "CdS (P6_3mc)", "note": "A hydrogen-like model gives it in HSE06. It rests on a trapped carrier's orbital in r²SCAN+rVV10.", "r²SCAN+rVV10": 0.14, "HSE06": 0.03, "DD-RSH-CAM": 0.12}, {"member": "Mg3CdTe4 (P-43m)", "r²SCAN+rVV10": 0.91, "HSE06": 0.91, "DD-RSH-CAM": 1.22}], "agreement": {"margin": 0.05, "all methods": {"on_each_member's_sign": {"agree": 2, "disagree": 0, "too_close_to_tell": 3}, "on_each_pair's_order": {"agree": 4, "disagree": 0, "too_close_to_tell": 6}}, "DD-RSH-CAM against HSE06": {"on_each_member's_sign": {"agree": 2, "disagree": 0, "too_close_to_tell": 3}, "on_each_pair's_order": {"agree": 4, "disagree": 0, "too_close_to_tell": 6}, "mean_difference": 0.124, "mean_absolute_difference_as_percent_of_the_mean_size": 59.0, "mean_absolute_difference_in_changes_between_members_as_percent_of_their_mean_size": 46.4}, "r²SCAN+rVV10 against HSE06": {"on_each_member's_sign": {"agree": 2, "disagree": 0, "too_close_to_tell": 2}, "on_each_pair's_order": {"agree": 3, "disagree": 0, "too_close_to_tell": 3}, "mean_difference": 0.0675, "mean_absolute_difference_as_percent_of_the_mean_size": 26.5, "mean_absolute_difference_in_changes_between_members_as_percent_of_their_mean_size": 21.9}}}, {"quantity": "formation energy from the elements at 0 K, with the Fermi level in mid-gap, in eV", "methods_and_checks": ["The guest comes from its element at 0 K, and any atom that it replaces returns to its own, so no compound limits their chemical potentials. The Fermi level is in the middle of HSE06's gap, and each method has its own lowest charge there. The elements have r²SCAN's structures and magnetic orders in each method, but for weak moments and moves worth under 0.05 eV, and any change that r²SCAN found in a larger supercell is added in each. Unless it's noted otherwise, the r²SCAN and rev-vdW-DF2 values are VASP's, shifted by our DFT code's difference from it on single points in r²SCAN. The HSE06 value comes from the same code and supercells as its levels, with no dispersion forces. The rev-vdW-DF2 value comes from single points in VASP on r²SCAN's structures and spins, at each charge within 0.5 eV of the lowest in r²SCAN. HSE06's and rev-vdW-DF2's formation energies haven't been checked against measurements."], "members": [{"member": "CdSe (P6_3mc)", "r²SCAN+rVV10": 1.17, "HSE06": 1.31, "rev-vdW-DF2": 0.97}, {"member": "CdTe (F-43m)", "r²SCAN+rVV10": 1.43, "HSE06": 1.59, "rev-vdW-DF2": 1.24}, {"member": "CdS (F-43m)", "r²SCAN": 1.26, "HSE06": 1.34, "rev-vdW-DF2": 0.98}, {"member": "CdS (P6_3mc)", "r²SCAN+rVV10": 1.3, "HSE06": 1.44, "rev-vdW-DF2": 1.09}, {"member": "Mg3CdTe4 (P-43m)", "r²SCAN+rVV10": 1.61, "HSE06": 1.76, "rev-vdW-DF2": 1.41}], "agreement": {"margin": 0.1, "all methods": {"on_each_member's_sign": {"agree": 5, "disagree": 0}, "on_each_pair's_order": {"agree": 8, "disagree": 0, "too_close_to_tell": 2}}, "rev-vdW-DF2 against HSE06": {"on_each_member's_sign": {"agree": 5, "disagree": 0}, "on_each_pair's_order": {"agree": 8, "disagree": 0, "too_close_to_tell": 2}, "mean_difference": -0.35, "mean_absolute_difference_as_percent_of_the_mean_size": 23.5, "mean_absolute_difference_in_changes_between_members_as_percent_of_their_mean_size": 3.5}, "r²SCAN+rVV10 against HSE06": {"on_each_member's_sign": {"agree": 4, "disagree": 0}, "on_each_pair's_order": {"agree": 6, "disagree": 0}, "mean_difference": -0.148, "mean_absolute_difference_as_percent_of_the_mean_size": 9.7, "mean_absolute_difference_in_changes_between_members_as_percent_of_their_mean_size": 4.7}}}]}